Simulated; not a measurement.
{"formula": "Sn4SbTe2S", "space_group": "P2/m", "property": "optical response and colour of a metal", "method": {"name": "r²SCAN+rVV10", "program": "dft", "known_error": "In our tests on 21 metals, its reflectance near 633 nm missed the measured one by 4 percentage points in the median, but by 19 to 28 in copper, TiN and AuAl₂, and in an earlier test by 38 in VN."}, "notes": ["The spectrum is that of independent particles, without local fields or spin–orbit coupling. The free electrons' damping isn't calculated, but taken as 0.1 eV. The transitions between bands are smeared by 0.1 eV, and their lifetimes, which would smooth peaks and dips, are left out.", "A reflectance is a flat surface's at normal incidence, and the colour is that of its mirror reflection in daylight. They and ε are means over polarisations. The film is free-standing and has that mean ε, and the sunlight is AM1.5G. The sphere is far smaller than the wavelength, and a value for a range is a mean over photon energy.", "The lowest plasmon is taken as the first energy at which ε₁ rises through zero with an ε₂ under 2, or under 5 if that zero is sharp. The strongest peak of energy loss can lie far higher. Over 8 eV ε₁ often grazes zero, so the plasmon can be many eV wide, and another zero could have counted. Its energy hasn't been tested against measurement."], "values": {"unscreened_plasma_energy_of_free_electrons_eV": 4.5, "least_unscreened_plasma_energy_over_polarisations_eV": 4.32, "polarisation_of_plasmon_and_onset": "none, as they are those of the mean ε", "lowest_plasmon_eV": 15.15, "interband_onset_eV": null, "reflectance_percent": {"450 nm": 71, "550 nm": 71, "633 nm": 70, "650 nm": 70}, "permittivity_at_633_nm": {"ε1": -12, "ε2": 44}, "interband_ε2": {"0.5 eV": 22, "0.75 eV": 13, "1 eV": 22, "1.25 eV": 47, "1.5 eV": 56, "2 eV": 42, "3 eV": 15, "5 eV": 3.4}, "plasmonic_quality_−ε1/ε2_at_633_nm": 0.28, "colour_CIELAB": {"L*": 87, "a*": 0, "b*": 0, "C*": 0}, "sunlight_absorbed_by_an_opaque_piece_percent": 33, "daylight_through_a_10_nm_film_percent": 11, "width_of_hyperbolic_range_eV": 0.0, "absorption_of_a_small_sphere_in_water_um2_per_um3": {"400 to 700 nm": 8.8, "700 to 1350 nm": 2.3}, "mean_interband_ε2_from_800_to_2500_nm": 32}, "structure": {"cell": {"a": 7.465, "b": 4.309, "c": 7.567, "beta": 109.56}, "sites": [["Sn", "2m", 0.2651, 0, 0.7713], ["Sn", "2n", 0.2502, 0.5, 0.2337], ["Sb", "1a", 0, 0, 0], ["Te", "1f", 0, 0.5, 0.5], ["Te", "1g", 0.5, 0, 0.5], ["S", "1e", 0.5, 0.5, 0]], "relaxed_in": "r²SCAN+rVV10", "starting_structure": "a calculated one from the Alexandria database"}, "ground_state": {"method": "r²SCAN+rVV10", "program": "dft", "energy_above_hull_meV_per_atom": 68, "magnetic_order": "none"}, "notes_on_the_results": {"notes": ["The free electrons' plasma energy is 4.50 eV (4.6 at 52° from a, 4.6 along b and 4.3 at 32° from c). The mean ε₁ first rises through zero at 0.75 eV, but with an ε₂ of 18 that is too damped to count as a plasmon. The lowest zero that is sharp, or has little loss, is the plasmon at 15.15 eV.", "Up to 8 eV, the mean ε₂ of the transitions between bands has local peaks of 57 at 1.5 eV and 5.1 at 7.0 eV. It is already over 1 at 0.3 eV, the lowest energy that is looked at, so no onset is given. A clear window, in which it stays under 1 just above the plasmon, is looked for only where the plasmon lies under 5 eV.", "At 633 nm, depending on the polarisation, the reflectance runs from 68 to 71%, a contrast of 3 points.", "The absorption of a small sphere of it in water has no strong, clear peak between 0.5 and 5 eV, but rises to 156 μm² per μm³ by 5 eV. The sphere's plasmon needs ε₁ near −3.5 and a small ε₂.", "From 1.46 eV to 1.77 eV, ε₁ is negative for one polarisation and positive for another. But to count as hyperbolic it has to be larger in size than ε₂ in both, and no such range is 0.05 eV wide. Within that stretch it comes nearest at 1.60 eV, where ε is −7.6 + 49i at 31° from c and 8.9 + 57i at 51° from a."]}, "run_times": {"this_property": ["r²SCAN+rVV10 single point with independent-particle optics (8 atoms, 250 k-points, 118 bands, k·p interpolation between the k-points): 42 s on 16 vCPUs (AMD EPYC)."]}}